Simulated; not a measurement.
{"material": "amorphous SiO₂/largely crystalline HfO₂ with an oxide layer of 75% Ti and 25% Sr", "family": "dipole layers between amorphous silica and largely crystalline hafnia", "design": {"dopant": "Ti", "codopant": "Sr", "share": 25}, "added_cations_1e14_per_cm2": {"Sr": 1.81, "Ti": 5.44}, "method": "Learned potentials made this structure. NEP89 quenched the two films, and PET-MAD relaxed them, and then, with every mass set to 25 u, melted the middle of the stack at 5000 K, held it at 3200 K for 4.5 ps, cooled it to 1400 K in 9 ps and then to 100 K, and relaxed it. r²SCAN at 500 eV (PAW, Γ point, dipole correction) then relaxed it for up to 12 steps, towards 0.12 eV/Å. Atoms tagged 0 stayed where the potentials put them, and those tagged 2 moved as one body. The undoped stacks' and crystalline oxides' values were calculated beforehand in the DFT code, with the same PAW files. A threshold shift is the vacuum step of a blank, which is the same stack with a layer of HfO₂, less this stack's.", "check_against_measurements": "This method missed its check: for six elements, differences between mean shifts were 0.32 V off, where 0.25 was allowed and predicting no change gives 0.44. That supports a large change's direction, and not its size. The other quantities are unchecked. Measured with Sr alone, in other stacks: the most negative of five caps of unknown dose (Kirsch et al., Applied Physics Letters, 2008), whose shifts were 0.25 to 0.6 V in size (Sivasubramani et al., VLSI Symposium 2007). Measured with Ti alone, in other stacks: about +0.25 V for 1 nm of its oxide (Maeng et al., Applied Physics Letters 96, 082905, 2010).", "limits": "There is no silicon channel, gate metal or fixed charge, and the layer was put at the interface by hand. The potentials have no explicit long-range electrostatics. PET-MAD's energies favour large dipoles more than r²SCAN's do, so it probably exaggerates differences between layers. The slab's free faces can set its gap. The melt's height is fixed by an assumed volume for each oxide, which the added thickness mostly repeats.", "note": "This is one small glass. Its step scatters from glass to glass by 0.6 to 1.2 V, depending on the layer, so only the mean of many is a prediction. A state's shares are as the DFT code divides it among the atoms, and another division would give other shares.", "zero_of_the_shifts": "The blank only adds HfO₂ to HfO₂, which should shift nothing, yet its vacuum step lies 0.26 ± 0.05 V from that of the stack with no layer, for an unknown cause. So the zero of these shifts is unsure by about that much, and those from the blank were mostly more negative than the measured ones.", "threshold_shift_of_all_cells_V": {"mean": -0.443, "standard_error": 0.079, "cells": 128, "mean_from_the_stack_with_no_layer": -0.178}, "r2SCAN": {"vacuum_step_hafnia_less_silica_eV": -1.481, "slab_gap_eV": 3.521, "highest_filled_state_shares": {"Si": 0.01, "O": 0.96, "Hf": 0.02, "Ti": 0.01, "Sr": 0.0}, "lowest_empty_state_shares": {"Si": 0.0, "O": 0.18, "Hf": 0.02, "Ti": 0.8, "Sr": 0.0}, "threshold_shift_V": -0.12, "largest_force_left_eV_per_angstrom": 0.096, "dopants": {"Sr": {"effective_coordination_number": 5.62, "oxygen_bond_angstrom": 2.543, "share_of_its_oxygens_on_Si": 0.42, "share_of_its_oxygens_on_Hf": 0.5}, "Ti": {"effective_coordination_number": 3.93, "oxygen_bond_angstrom": 1.851, "share_of_its_oxygens_on_Si": 0.61, "share_of_its_oxygens_on_Hf": 0.26}}, "Si_O_Si_bridges": 39, "oxygens_on_one_Si": 18, "O_O_bonds": 0}, "structure_from_the_learned_potentials": {"cell_angstrom": [10.5, 10.5, 29.0], "elements": "Si Si Si Si O Si O O O O O O O O Si O Si O O O O Si Si O Si O Si Si O Si O Si O O Si O O Si Si O Si O O O Si O Si O O O O O O O O Si O O O Si O O O O O O Si O O O Si O O O O Hf Hf Hf O O Hf O Hf O Hf O O Hf O O Hf Hf O O Hf Hf O O Hf Hf O O O O Hf O O Hf O Hf O O Hf O O O O O O O Hf O O O O Hf Hf O O O O O Hf Hf O O O O O O O O Hf Hf O Ti O O O O Ti O O O Ti Ti Ti O O O Ti O O Sr O Sr", "tags": "1011010101001010100110011001000000101001000111001101111100101101010111101222222221111221111221211111112211122121212122121112112122111222121222221111111111111111111111", "positions_angstrom": [[1.434, 8.011, 14.959], [0.029, 0.477, 6.228], [2.762, 5.082, 11.554], [1.495, 0.984, 9.907], [0.359, 4.674, 5.589], [9.356, 3.628, 13.738], [9.82, 3.483, 7.611], [9.27, 2.263, 14.631], [0.684, 6.24, 7.798], [5.384, 0.012, 9.8], [0.181, 1.954, 5.576], [3.672, 9.9, 7.88], [0.034, 7.627, 14.227], [10.15, 7.222, 5.6], [4.615, 3.948, 9.478], [7.643, 7.976, 5.677], [10.367, 6.02, 9.15], [6.54, 6.491, 7.476], [8.519, 3.264, 5.308], [2.982, 8.754, 10.086], [0.82, 8.88, 11.697], [5.299, 6.483, 8.487], [2.772, 0.63, 7.278], [1.499, 4.157, 12.117], [9.775, 9.588, 11.669], [7.267, 3.893, 7.53], [9.726, 9.904, 8.749], [0.293, 3.557, 11.144], [4.418, 3.445, 7.979], [9.18, 8.419, 6.104], [9.658, 9.838, 5.428], [4.358, 3.107, 6.409], [4.987, 6.878, 5.397], [2.139, 1.494, 8.506], [5.749, 7.437, 16.63], [1.559, 10.446, 6.436], [0.088, 4.53, 14.318], [0.732, 6.16, 6.168], [6.57, 6.749, 5.887], [5.212, 7.972, 9.118], [3.713, 6.039, 6.06], [9.44, 8.628, 7.723], [3.912, 6.239, 7.664], [5.311, 2.841, 10.396], [4.349, 9.352, 9.283], [2.322, 6.615, 11.333], [8.556, 4.02, 8.485], [9.779, 0.637, 7.672], [2.108, 9.21, 14.056], [5.764, 0.589, 18.056], [2.232, 6.563, 5.667], [0.538, 2.209, 10.332], [5.502, 5.317, 9.579], [8.779, 8.694, 12.565], [8.077, 2.9, 9.617], [9.059, 8.257, 14.133], [7.074, 5.351, 5.237], [8.817, 5.601, 8.808], [9.597, 3.324, 12.161], [9.993, 3.36, 5.999], [0.27, 4.756, 10.067], [2.358, 0.646, 11.24], [3.708, 4.437, 5.712], [0.732, 10.108, 9.4], [3.584, 1.677, 6.32], [8.039, 7.086, 14.523], [7.146, 3.866, 5.905], [3.22, 4.358, 10.195], [0.332, 7.383, 9.889], [8.946, 9.861, 10.206], [1.682, 7.952, 10.657], [5.812, 2.971, 5.675], [9.64, 5.611, 18.225], [0.697, 6.71, 23.71], [7.7, 6.71, 23.703], [4.2, 0.091, 22.233], [5.949, 2.755, 23.333], [7.699, 0.093, 22.234], [5.949, 4.226, 21.94], [9.452, 6.754, 21.747], [9.448, 2.755, 23.34], [5.976, 6.276, 17.863], [4.326, 9.618, 18.451], [7.675, 3.011, 19.915], [0.606, 9.619, 18.035], [5.951, 6.754, 21.747], [9.45, 4.226, 21.949], [5.945, 1.964, 16.305], [4.384, 8.241, 16.961], [4.237, 5.608, 20.111], [7.609, 9.835, 17.98], [7.7, 5.341, 22.23], [7.695, 3.903, 23.76], [0.726, 5.559, 20.166], [0.7, 5.343, 22.236], [7.882, 4.43, 18.384], [4.088, 2.804, 19.493], [9.129, 8.55, 18.536], [0.709, 4.191, 18.447], [2.441, 1.65, 19.551], [0.759, 2.875, 19.95], [6.939, 8.521, 16.603], [2.446, 1.506, 21.75], [2.448, 9.479, 21.949], [9.418, 1.691, 19.612], [0.564, 0.322, 19.969], [3.91, 8.085, 19.668], [0.697, 0.093, 22.236], [5.951, 1.503, 21.75], [5.748, 6.979, 19.729], [2.446, 6.757, 21.752], [6.904, 1.449, 11.884], [4.199, 5.342, 22.231], [2.192, 6.534, 14.86], [4.201, 6.708, 23.706], [6.199, 3.188, 17.872], [9.448, 9.477, 21.944], [4.2, 3.9, 23.758], [4.236, 0.366, 20.155], [5.95, 9.475, 21.943], [5.866, 1.926, 19.661], [7.755, 0.418, 19.939], [7.675, 5.914, 19.964], [0.699, 1.46, 23.711], [5.596, 6.372, 15.404], [9.664, 6.984, 19.619], [2.449, 2.755, 23.336], [9.456, 0.428, 17.836], [7.698, 9.152, 23.76], [0.696, 9.153, 23.761], [5.841, 3.511, 15.143], [2.202, 5.526, 18.043], [2.472, 6.665, 19.638], [2.448, 8.005, 23.337], [4.2, 9.15, 23.76], [0.7, 3.903, 23.763], [0.972, 8.037, 19.347], [7.7, 1.46, 23.71], [6.263, 8.795, 19.154], [4.198, 1.458, 23.705], [2.449, 4.228, 21.947], [9.449, 1.506, 21.753], [5.95, 8.004, 23.333], [9.448, 8.004, 23.333], [10.307, 0.387, 12.496], [1.912, 4.872, 14.17], [7.936, 4.866, 16.414], [1.161, 8.475, 16.493], [4.001, 1.411, 16.099], [7.908, 4.394, 13.634], [7.226, 5.498, 14.992], [1.961, 2.689, 17.685], [3.613, 4.928, 12.91], [2.535, 3.735, 15.366], [1.627, 0.132, 12.913], [2.276, 1.861, 15.843], [9.418, 0.809, 15.715], [2.496, 10.478, 18.242], [0.748, 0.743, 16.184], [9.442, 3.113, 18.081], [6.663, 1.531, 10.25], [2.043, 1.495, 13.989], [9.143, 9.656, 15.005], [5.719, 3.439, 12.777], [7.578, 0.826, 16.294], [4.168, 4.585, 17.098]]}, "structure_after_r2SCAN": {"cell_angstrom": [10.5, 10.5, 29.0], "elements": "Si Si Si Si O Si O O O O O O O O Si O Si O O O O Si Si O Si O Si Si O Si O Si O O Si O O Si Si O Si O O O Si O Si O O O O O O O O Si O O O Si O O O O O O Si O O O Si O O O O Hf Hf Hf O O Hf O Hf O Hf O O Hf O O Hf Hf O O Hf Hf O O Hf Hf O O O O Hf O O Hf O Hf O O Hf O O O O O O O Hf O O O O Hf Hf O O O O O Hf Hf O O O O O O O O Hf Hf O Ti O O O O Ti O O O Ti Ti Ti O O O Ti O O Sr O Sr", "tags": "1011010101001010100110011001000000101001000111001101111100101101010111101222222221111221111221211111112211122121212122121112112122111222121222221111111111111111111111", "positions_angstrom": [[1.297, 8.155, 15.02], [0.029, 0.477, 6.228], [2.704, 5.104, 11.56], [1.48, 1.009, 9.912], [0.359, 4.674, 5.589], [9.203, 3.807, 13.667], [9.82, 3.483, 7.611], [9.129, 2.468, 14.599], [0.684, 6.24, 7.798], [5.374, 0.012, 9.811], [0.181, 1.954, 5.576], [3.672, 9.9, 7.88], [-0.12, 7.787, 14.318], [10.15, 7.222, 5.6], [4.603, 3.957, 9.475], [7.643, 7.976, 5.677], [10.358, 6.037, 9.143], [6.54, 6.491, 7.476], [8.519, 3.264, 5.308], [2.961, 8.767, 10.098], [0.77, 8.904, 11.704], [5.299, 6.483, 8.487], [2.772, 0.63, 7.278], [1.437, 4.173, 12.109], [9.744, 9.633, 11.666], [7.267, 3.893, 7.53], [9.726, 9.904, 8.749], [0.234, 3.584, 11.126], [4.418, 3.445, 7.979], [9.18, 8.419, 6.104], [9.658, 9.838, 5.428], [4.358, 3.107, 6.409], [4.987, 6.878, 5.397], [2.139, 1.494, 8.506], [5.533, 7.689, 16.555], [1.559, 10.446, 6.436], [-0.082, 4.751, 14.213], [0.732, 6.16, 6.168], [6.57, 6.749, 5.887], [5.192, 7.969, 9.125], [3.713, 6.039, 6.06], [9.44, 8.628, 7.723], [3.912, 6.239, 7.664], [5.297, 2.838, 10.377], [4.339, 9.355, 9.294], [2.254, 6.635, 11.347], [8.556, 4.02, 8.485], [9.779, 0.637, 7.672], [1.993, 9.325, 14.105], [5.549, 0.822, 18.03], [2.232, 6.563, 5.667], [0.501, 2.221, 10.343], [5.501, 5.314, 9.575], [8.709, 8.787, 12.553], [8.075, 2.898, 9.61], [8.911, 8.409, 14.142], [7.074, 5.351, 5.237], [8.817, 5.601, 8.808], [9.492, 3.435, 12.111], [9.993, 3.36, 5.999], [0.289, 4.763, 10.028], [2.348, 0.693, 11.245], [3.708, 4.437, 5.712], [0.724, 10.125, 9.409], [3.584, 1.677, 6.32], [7.859, 7.252, 14.488], [7.146, 3.866, 5.905], [3.219, 4.372, 10.221], [0.298, 7.408, 9.882], [8.937, 9.878, 10.193], [1.644, 7.984, 10.66], [5.812, 2.971, 5.675], [9.382, 5.842, 18.192], [0.432, 6.966, 23.683], [7.435, 6.965, 23.676], [3.935, 0.347, 22.206], [5.684, 3.011, 23.306], [7.434, 0.349, 22.207], [5.684, 4.482, 21.914], [9.186, 7.01, 21.721], [9.183, 3.011, 23.313], [5.647, 6.546, 17.817], [4.07, 9.868, 18.37], [7.415, 3.243, 19.886], [0.36, 9.824, 18.039], [5.685, 7.009, 21.72], [9.185, 4.482, 21.922], [5.708, 2.174, 16.297], [4.211, 8.595, 16.81], [3.974, 5.86, 20.103], [7.367, 10.049, 17.951], [7.435, 5.596, 22.203], [7.43, 4.159, 23.734], [0.457, 5.779, 20.135], [0.435, 5.598, 22.209], [7.629, 4.653, 18.359], [3.827, 3.045, 19.476], [8.884, 8.793, 18.548], [0.448, 4.409, 18.427], [2.191, 1.885, 19.527], [0.5, 3.104, 19.93], [6.784, 8.705, 16.587], [2.181, 1.762, 21.724], [2.183, 9.735, 21.922], [9.161, 1.913, 19.586], [0.301, 0.549, 19.952], [3.629, 8.298, 19.515], [0.432, 0.349, 22.209], [5.686, 1.759, 21.723], [5.475, 7.224, 19.69], [2.18, 7.013, 21.725], [6.91, 1.478, 11.854], [3.934, 5.597, 22.205], [2.055, 6.676, 14.894], [3.936, 6.964, 23.679], [5.934, 3.428, 17.842], [9.183, 9.733, 21.917], [3.935, 4.156, 23.732], [3.984, 0.599, 20.114], [5.685, 9.731, 21.916], [5.604, 2.159, 19.636], [7.504, 0.648, 19.922], [7.404, 6.147, 19.92], [0.434, 1.716, 23.684], [5.392, 6.609, 15.341], [9.401, 7.203, 19.592], [2.184, 3.011, 23.309], [9.22, 0.659, 17.792], [7.433, 9.407, 23.734], [0.431, 9.409, 23.734], [5.621, 3.694, 15.103], [1.956, 5.718, 18.023], [2.21, 6.874, 19.607], [2.183, 8.261, 23.31], [3.935, 9.406, 23.733], [0.434, 4.159, 23.736], [0.706, 8.249, 19.339], [7.434, 1.716, 23.683], [5.991, 9.038, 19.115], [3.933, 1.714, 23.678], [2.184, 4.483, 21.92], [9.184, 1.762, 21.727], [5.684, 8.259, 23.306], [9.183, 8.26, 23.307], [10.268, 0.447, 12.477], [1.75, 5.04, 14.13], [7.661, 5.092, 16.384], [1.012, 8.644, 16.545], [3.77, 1.607, 16.14], [7.745, 4.541, 13.585], [6.997, 5.682, 14.921], [1.682, 2.885, 17.66], [3.522, 4.988, 12.937], [2.285, 3.883, 15.341], [1.572, 0.225, 12.931], [2.036, 2.024, 15.85], [9.192, 0.992, 15.678], [2.229, 10.712, 18.228], [0.517, 0.913, 16.146], [9.178, 3.336, 18.056], [6.658, 1.545, 10.223], [1.926, 1.618, 13.979], [8.929, 9.825, 14.988], [5.619, 3.433, 12.751], [7.346, 1.052, 16.242], [3.922, 4.856, 16.97]]}, "run_times": ["melt and quench of 2 cells with the learned potential PET-MAD, 64 runs (166 atoms): 2,059 to 6,243 s each on 4 vCPUs (AMD EPYC, Intel Xeon).", "r²SCAN relaxation, 128 runs (166 atoms): 95 to 902 s each on 16 vCPUs (AMD EPYC, Intel Xeon).", "HSE06 single point, 4 runs (166 atoms): 474 to 616 s each on 16 vCPUs (AMD EPYC)."]}